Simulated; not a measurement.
{"formula": "Si", "crystal": "Si", "space_group": "Fd-3m", "property": "how much a point defect lowers the lattice thermal conductivity", "of": {"defect": "Zn between the atoms", "charge": 1, "unpaired_electrons": 1, "masses_amu": {"Zn": 65.4}, "1e20_per_cm3_as_percent_of_the_atoms": 0.2}, "series": ["Defects between the atoms in Si, at a charge of +1, as scatterers of heat", "Zn between the atoms in Si, at each charge, as a scatterer of heat", "Zn between the atoms in different crystals, at a charge of +1, as a scatterer of heat"], "method": {"programs": "VASP 6.6.1 for the forces, phono3py 4.13 for three-phonon scattering and the Boltzmann equation, FourPhonon 1.3 for four-phonon scattering, and our own scripts for the sum over the three lowest branches, isotope scattering (by Tamura's formula), relaxations, force constants and T-matrix", "steps": ["The defect's spin and starting structure were taken from a separate search of ours in VASP, among several structures. By that search's energies in r²SCAN, set against HSE06's band edges, this is its stable charge for Fermi levels from 0.27 to 0.77 eV above the valence-band top, in a gap of 1.14 eV.", "It was relaxed in r²SCAN in supercells of 64 and 216 sites, and from r²SCAN's structure in HSE06 and in PBEsol in 64, each at that method's own lattice constants, in a uniform background charge, with its spin held. Since one k-point can distort a defect in the small supercell, r²SCAN relaxed it there with 4 symmetric ones, and the force that one alone then leaves was taken out of the other two methods' relaxations. Its distances and stretching constants are given for the large supercell in r²SCAN, and for the small one in the other two. ", "In each of those, force constants were calculated for the guest and its first neighbours, and for any far-moved or spin-bearing atoms and their neighbours, by moves of ±0.02 Å, with symmetry used for equivalent atoms. HSE06 and PBEsol take the change from the small supercell to the large one from r²SCAN. Further out, to about 11 Å, the change in the force constants comes from the defect's strain and the pure crystal's third-order constants.", "Each phonon's rate of scattering is the T-matrix's, which holds to all orders for one defect in an endless crystal (after Mingo and others, 2010). It's averaged over the defect's orientations, multiplied by the concentration, and added to the phonon's other rates. A rate that is given for a frequency is a weighted mean over the phonons within about 12% of it, each scaled to it as the fourth power (or within about 20% and as the square, for the pure crystal's). So near a sharp resonance it can be far from the rate at that very frequency. Mass and bonds interfere, so their separate parts don't add up to the whole. A resonance here is a frequency at which one scattering channel's phase shift rises through an odd multiple of π/2, where that channel scatters as strongly as it can. It may be sharp or very broad, and is counted only if the shift goes on by at least 0.1π before it falls back. The shifts are found with the crystal's spectrum smoothed over about 0.2% of its highest frequency, so a resonance that needs a sharper feature of that spectrum, such as a flat band's edge, isn't counted. In 200 tests on coarser grids of frequencies and wavevectors, 96% gave the same result within 3%. In the others the lowest resonance moved by up to 60%, or was found on only one grid.", "The pure crystal was relaxed in each method, at 0 K and with no thermal expansion. HSE06's was relaxed in r²SCAN with the hybrid's change in the forces and stress added, as found in a supercell of 64 atoms.", "Its harmonic force constants come from moving each atom by ±0.02 Å, in r²SCAN in a supercell of 216 atoms. HSE06's and PBEsol's are those, plus the method's own difference from r²SCAN in 64 atoms. Each supercell has one k-point, away from Γ, and a cutoff of 420 eV.", "Its third- and fourth-order constants were fitted to the forces in small, randomly shaken supercells, in r²SCAN and in PBEsol. HSE06 has no fit of its own. It takes r²SCAN's, with the third order multiplied by 1.02, the ratio of the two methods' cubic forces in one shaken supercell.", "The conductivity is the lattice's alone, with three-phonon, four-phonon and natural isotope scattering, and is a mean over directions unless one is named. Relaxation times were summed over a mesh of 29,791 wavevectors, except in the three lowest branches, which our own script summed over 6,000 distinct ones that crowd towards Γ. There the three- and four-phonon rates are interpolated, with the three-phonon ones near Γ calculated on meshes two and four times as fine. For longer waves than were calculated, both are taken to fall as the square of the frequency. What the full solution of the Boltzmann equation adds to the relaxation times' result was taken from a mesh of 9,261 wavevectors, and the tunnelling between branches was added."], "known_error": "This method missed our pass mark against measurements at 300 K. For 11 impurities that give few free carriers, r²SCAN's added thermal resistivity is typically off by a factor of 1.6, either way, where the mark was 1.5. The worst three are off by 2.5 to 3, and the conductivity itself typically by 22%. Of 21 pairs of their samples that differ clearly, 15 are in the right order. A twelfth impurity gave no result. No interstitial is in that check. It's much worse for dopants that give free carriers. For five in Si, 3C-SiC and GaN, the measured added resistivity is typically four times r²SCAN's, and can be far more, probably because the carriers' own scattering is left out. So these values aren't those of a crystal with that many free carriers. The change in the force constants is cut off beyond the nearest atoms, in every method alike. Against r²SCAN's own forces for a frozen sound wave, on ten dopants, that put the bonds' part of the scattering off by about 10% in the middle of the acoustic band, and by a typical factor of 1.5 (2.7 at worst) at the lowest frequencies tested, either way. Against published calculations of 12 defects, r²SCAN's added resistivity is within 40% for nine. For three shallow dopants it's about two to four times smaller than theirs, which we haven't explained."}, "results": {"r²SCAN": {"mean_conductivity_at_300_K_without_free_carriers_W_per_m_K": {"pure": 159, "1e17 per cm³": 158, "1e18 per cm³": 153, "1e19 per cm³": 129, "1e20 per cm³": 72.6, "1e21 per cm³": 25.3}, "defects_per_cm3_that_lower_it_by": {"a tenth": 3.6e+18, "half": 7.8e+19}, "with_1e20_defects_per_cm3": {"fall_at_300_K_percent": 54, "added_thermal_resistivity_at_300_K_m_K_per_kW": 7.5, "conductivity_at_300_K_with_part_of_the_scattering_W_per_m_K": {"the change of the bonds alone, as if the guest had no mass": 122}, "other_conductivities_W_per_m_K": {"at 200 K": {"pure": 285, "with_defects": 104}, "at 400 K": {"pure": 110, "with_defects": 57.6}, "at 600 K": {"pure": 67.1, "with_defects": 41.1}, "with boundaries that limit free paths to 20 nm, at 300 K": {"pure": 17.9, "with_defects": 13.4}, "with boundaries that limit free paths to 100 nm, at 300 K": {"pure": 46.2, "with_defects": 25.7}, "with boundaries that limit free paths to 1000 nm, at 300 K": {"pure": 95.0, "with_defects": 39.7}}, "below_which_half_of_the_heat_is_carried_by_relaxation_times_at_300_K": {"frequency_THz": {"pure": 3.1}, "free_path_nm": {"pure": 370}}, "mean_scattering_rates_of_phonons_at_300_K_per_ns": {"1 THz": {"by_the_defects": 0.22, "by_their_bonds_alone": 0.016, "in_the_pure_crystal": 0.95}, "1.5 THz": {"by_the_defects": 1.9, "by_their_bonds_alone": 0.088, "in_the_pure_crystal": 2.5}, "2 THz": {"by_the_defects": 18, "by_their_bonds_alone": 0.33, "in_the_pure_crystal": 5.5}, "3 THz": {"by_the_defects": 160, "by_their_bonds_alone": 5.5, "in_the_pure_crystal": 14}, "4 THz": {"by_the_defects": 88, "by_their_bonds_alone": 41, "in_the_pure_crystal": 41}, "6 THz": {"by_the_defects": 110, "by_their_bonds_alone": 24, "in_the_pure_crystal": 53}}}, "lowest_resonance": {"frequency_THz": 2.6}, "the_guest's_neighbours": [{"to": "4 Si", "distance_Å": 2.46, "stretching_constant_eV_per_Å2": 4.1}, {"to": "6 Si", "distance_Å": 2.76, "stretching_constant_eV_per_Å2": 1.4}], "principal_stiffnesses_against_moving_that_atom_alone_eV_per_Å2": {"Zn": [5.3, 5.3, 5.3]}}, "HSE06": {"mean_conductivity_at_300_K_without_free_carriers_W_per_m_K": {"pure": 167, "1e17 per cm³": 167, "1e18 per cm³": 161, "1e19 per cm³": 135, "1e20 per cm³": 75.8, "1e21 per cm³": 26.5}, "defects_per_cm3_that_lower_it_by": {"a tenth": 3.5e+18, "half": 7.6e+19}, "with_1e20_defects_per_cm3": {"fall_at_300_K_percent": 55, "added_thermal_resistivity_at_300_K_m_K_per_kW": 7.2, "conductivity_at_300_K_with_part_of_the_scattering_W_per_m_K": {"the change of the bonds alone, as if the guest had no mass": 129}, "other_conductivities_W_per_m_K": {"at 200 K": {"pure": 302, "with_defects": 109}, "at 400 K": {"pure": 116, "with_defects": 60.1}, "at 600 K": {"pure": 70.9, "with_defects": 43.0}, "with boundaries that limit free paths to 20 nm, at 300 K": {"pure": 18.1, "with_defects": 13.4}, "with boundaries that limit free paths to 100 nm, at 300 K": {"pure": 46.6, "with_defects": 25.4}, "with boundaries that limit free paths to 1000 nm, at 300 K": {"pure": 97.0, "with_defects": 39.6}}, "below_which_half_of_the_heat_is_carried_by_relaxation_times_at_300_K": {"frequency_THz": {"pure": 3.0}, "free_path_nm": {"pure": 440}}, "mean_scattering_rates_of_phonons_at_300_K_per_ns": {"1 THz": {"by_the_defects": 0.21, "by_their_bonds_alone": 0.014, "in_the_pure_crystal": 0.88}, "1.5 THz": {"by_the_defects": 1.7, "by_their_bonds_alone": 0.077, "in_the_pure_crystal": 2.3}, "2 THz": {"by_the_defects": 14, "by_their_bonds_alone": 0.29, "in_the_pure_crystal": 5.0}, "3 THz": {"by_the_defects": 210, "by_their_bonds_alone": 4.6, "in_the_pure_crystal": 13}, "4 THz": {"by_the_defects": 94, "by_their_bonds_alone": 37, "in_the_pure_crystal": 39}, "6 THz": {"by_the_defects": 120, "by_their_bonds_alone": 29, "in_the_pure_crystal": 56}}}, "lowest_resonance": {"frequency_THz": 2.7}, "the_guest's_neighbours": [{"to": "4 Si", "distance_Å": 2.46, "stretching_constant_eV_per_Å2": 4.2}, {"to": "6 Si", "distance_Å": 2.75, "stretching_constant_eV_per_Å2": 1.6}], "principal_stiffnesses_against_moving_that_atom_alone_eV_per_Å2": {"Zn": [5.7, 5.7, 5.7]}}, "PBEsol": {"mean_conductivity_at_300_K_without_free_carriers_W_per_m_K": {"pure": 127, "1e17 per cm³": 127, "1e18 per cm³": 123, "1e19 per cm³": 105, "1e20 per cm³": 61.5, "1e21 per cm³": 22.9}, "defects_per_cm3_that_lower_it_by": {"a tenth": 4.1e+18, "half": 9e+19}, "with_1e20_defects_per_cm3": {"fall_at_300_K_percent": 52, "added_thermal_resistivity_at_300_K_m_K_per_kW": 8.4, "conductivity_at_300_K_with_part_of_the_scattering_W_per_m_K": {"the change of the bonds alone, as if the guest had no mass": 102}, "other_conductivities_W_per_m_K": {"at 200 K": {"pure": 231, "with_defects": 89.1}, "at 400 K": {"pure": 87.3, "with_defects": 48.0}, "at 600 K": {"pure": 52.9, "with_defects": 33.7}, "with boundaries that limit free paths to 20 nm, at 300 K": {"pure": 15.3, "with_defects": 11.5}, "with boundaries that limit free paths to 100 nm, at 300 K": {"pure": 36.2, "with_defects": 20.9}, "with boundaries that limit free paths to 1000 nm, at 300 K": {"pure": 73.1, "with_defects": 32.4}}, "below_which_half_of_the_heat_is_carried_by_relaxation_times_at_300_K": {"frequency_THz": {"pure": 2.6}, "free_path_nm": {"pure": 540}}, "mean_scattering_rates_of_phonons_at_300_K_per_ns": {"1 THz": {"by_the_defects": 0.28, "by_their_bonds_alone": 0.019, "in_the_pure_crystal": 1.1}, "1.5 THz": {"by_the_defects": 2.6, "by_their_bonds_alone": 0.11, "in_the_pure_crystal": 2.8}, "2 THz": {"by_the_defects": 30, "by_their_bonds_alone": 0.44, "in_the_pure_crystal": 6.3}, "3 THz": {"by_the_defects": 89, "by_their_bonds_alone": 32, "in_the_pure_crystal": 21}, "4 THz": {"by_the_defects": 72, "by_their_bonds_alone": 29, "in_the_pure_crystal": 66}, "6 THz": {"by_the_defects": 110, "by_their_bonds_alone": 45, "in_the_pure_crystal": 84}}}, "lowest_resonance": {"frequency_THz": 2.5}, "the_guest's_neighbours": [{"to": "4 Si", "distance_Å": 2.46, "stretching_constant_eV_per_Å2": 3.9}, {"to": "6 Si", "distance_Å": 2.75, "stretching_constant_eV_per_Å2": 1.4}], "principal_stiffnesses_against_moving_that_atom_alone_eV_per_Å2": {"Zn": [5.3, 5.3, 5.3]}}}, "agreement": "At 300 K, 1e20 of these defects per cm³ lower the mean conductivity by 54% in r²SCAN, 55% in HSE06 and 52% in PBEsol. So the methods agree closely on the added resistivity, whose largest value is 1.16 times the smallest. The lowest resonance is at 2.6 THz in r²SCAN, 2.7 THz in HSE06 and 2.5 THz in PBEsol.", "structure": {"host": {"cell_in_Å": {"r²SCAN": {"a": 5.44}, "HSE06": {"a": 5.432}, "PBEsol": {"a": 5.436}}, "sites_in_r²SCAN": [["Si", "8a", 0.125, 0.125, 0.125]], "origin_choice": 2, "starting_structure": "a measured one from the Crystallography Open Database"}, "the_guest's_place_in_r²SCAN_as_fractions_of_the_cell": [0.876, 0.374, 0.875], "nearby_atoms_in_r²SCAN_in_Å_from_the_guest_with_x_along_a_and_y_in_the_plane_of_a_and_b": [["Zn", 0.0, 0.0, 0.0], ["Si", 1.42, -1.42, 1.42], ["Si", 1.42, 1.42, -1.42], ["Si", -1.42, -1.42, -1.42], ["Si", -1.42, 1.42, 1.42], ["Si", 2.75, 0.0, 0.0], ["Si", 0.0, -2.75, 0.0], ["Si", 0.0, 0.0, 2.76], ["Si", 0.0, 2.76, 0.0], ["Si", 0.0, 0.0, -2.76], ["Si", -2.76, 0.0, 0.0]]}, "notes": {"on all the methods": ["These values are for this defect alone, spread at random, with no clusters or precipitates. The higher concentrations may be far more than the crystal can dissolve.", "A charged defect comes with free carriers or with other defects that balance its charge, and their own scattering is left out, as is any heat that carriers conduct. For a shallow dopant, the free carriers can scatter more than the dopant does.", "Scattering by the defect's spin, or by its hopping between equivalent distortions, is left out.", "Spin–orbit coupling is left out.", "In r²SCAN, the added resistivity at 1e20 per cm³ changes by 2.4% without the finest mesh of wavevectors, by relaxation times.", "The pure crystal's own force constants and scattering rates were calculated once beforehand, in 83 core-hours, which the runs below leave out.", "VASP prints its BRMIX warning once in a charged cell's first, rough run, since that starts from neutral atoms' density. That one is harmless."]}, "run_times": ["r²SCAN relaxation in VASP, 2 runs (65 to 217 atoms): 944 to 2,433 s each on 32 vCPUs (AMD EPYC).", "r²SCAN relaxation in VASP (65 atoms): 285 s on 16 vCPUs (AMD EPYC).", "r²SCAN force constants in VASP (65 atoms): 730 s on 16 vCPUs (AMD EPYC).", "the change in the force constants, and the supercell's stability, 4 runs: 2 s each on 4 vCPUs (AMD EPYC).", "r²SCAN force constants in VASP, 3 runs (217 atoms): 1,304 to 2,667 s each on 32 vCPUs (AMD EPYC, Intel Xeon).", "the T-matrix, and the Boltzmann equation in phono3py, 3 runs: 269 to 293 s each on 16 vCPUs (Intel Xeon).", "the scattering's phase shifts, for any resonances, 3 runs: 76 to 81 s each on 16 vCPUs (AMD EPYC, Intel Xeon).", "HSE06 relaxation in VASP (65 atoms): 820 s on 16 vCPUs (AMD EPYC).", "HSE06 single point, with the orbitals' phases, in VASP (65 atoms): 339 s on 16 vCPUs (AMD EPYC).", "HSE06 force constants in VASP, 3 runs (65 atoms): 1,081 to 1,591 s each on 16 vCPUs (AMD EPYC).", "PBEsol relaxation in VASP (65 atoms): 98 s on 16 vCPUs (AMD EPYC).", "PBEsol force constants in VASP (65 atoms): 459 s on 16 vCPUs (AMD EPYC)."]}